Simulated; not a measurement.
{"formula": "Sr3SbN", "space_group": "Pm-3m", "property": "Mössbauer parameters", "of": {"nucleus": "121Sb"}, "method": {"name": "r²SCAN+rVV10", "program": "dft", "known_error": "In our tests its isomer shifts missed 16 measured ones by 0.5 mm/s on average, and its quadrupole couplings missed 83 measured ones of various elements, three of them Sb's, by 10% in the median."}, "notes": ["The parameters are for atoms at rest.", "The isomer shift is against InSb, from the density at the nucleus by a straight line that is fitted to measured shifts. In our tests that line put InSb itself at +0.47 mm/s, and not at zero. How well it ranks similar crystals hasn't been tested.", "The values leave out spin–orbit coupling.", "The remaining notes are on the crystal's structure and ground state.", "Without spin–orbit coupling, a narrow gap in r²SCAN+rVV10 of a compound of Sb, Te, Hg or Tl can be too wide as well as too narrow."], "caution": "The crystal's structure or ground state is in some doubt; see the notes after the results.", "values": {"sites": {"Sb": {"isomer_shift_mm_per_s": 1.63, "quadrupole_coupling_mm_per_s": 0}}}, "structure": {"cell": {"a": 5.163}, "sites": [["Sr", "3c", 0, 0.5, 0.5], ["Sb", "1a", 0, 0, 0], ["N", "1b", 0.5, 0.5, 0.5]], "relaxed_in": "r²SCAN+rVV10", "starting_structure": "a calculated one from the Materials Project"}, "ground_state": {"method": "r²SCAN+rVV10", "program": "dft", "energy_above_hull_meV_per_atom": 0, "magnetic_order": "none"}, "notes_on_the_results": {"notes": ["By Löwdin's projections, Sb's valence shell holds 1.45 s and 3.94 p electrons. These counts move charge from anions to cations, so they compare only between sites with like neighbours, and to about 0.03 electron. In a few test crystals an s electron was worth about −19 mm/s of shift, and a p electron +1.", "The remaining notes are on the crystal's structure and ground state.", "Learned potentials relaxed some other structures of this formula and put them higher, and DFT didn't calculate them, so one may still be lower."]}, "run_times": {"this_property": ["r²SCAN+rVV10 single point with electric field gradients (5 atoms, 7×7×7 k-mesh): 4 s on 4 vCPUs (AMD EPYC).", "r²SCAN+rVV10 single point (5 atoms, 7×7×7 k-mesh): 5 s on 4 vCPUs (AMD EPYC).", "Together these used 36 vCPU-seconds."]}}